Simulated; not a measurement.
{"formula": "Sr3HfGe2O9", "space_group": "P-3m1", "property": "refractive index and optical absorption", "method": {"name": "r²SCAN by independent particles, moved to HSE06's gap, without excitons, local fields, phonons or spin–orbit coupling", "program": "dft", "known_error": "In our tests on 54 crystals with direct gaps over 1.2 eV, it missed the refractive index measured below the gap by 3% on average, while Abbe numbers were about a quarter too high, and absorption near the edge was often only half the measured."}, "notes": ["The remaining notes are on the crystal's structure and ground state.", "The gap in r²SCAN is typically 20 to 30% too narrow, by our tests."], "structure": {"cell": {"a": 5.513, "c": 6.781}, "sites": [["Sr", "1a", 0, 0, 0], ["Sr", "2d", "1/3", "2/3", 0.3199], ["Hf", "1b", 0, 0, 0.5], ["Ge", "2d", "1/3", "2/3", 0.8369], ["O", "3e", 0.5, 0, 0], ["O", "6i", 0.1733, 0.8267, 0.6775]], "relaxed_in": "r²SCAN", "starting_structure": "a calculated one from the Alexandria database"}, "values": {"refractive_index_at_long_wavelengths": 1.94, "electronic_permittivity": 3.78, "refractive_index_at_589_nm": 1.97, "birefringence_at_long_wavelengths": 0.002, "birefringence_at_589_nm": 0.001, "abbe_number": 46, "onset_of_direct_absorption_at_1_per_μm_eV": 4.76, "onset_above_band_gap_eV": 0.49, "onset_of_direct_absorption_at_10_per_μm_eV": 5.88, "direct_absorption_at_589_nm_per_μm": 0, "efficiency_of_an_ideal_solar_cell_0.5_μm_thick_by_direct_absorption_percent": 0.0}, "ground_state": {"method": "r²SCAN", "program": "dft", "energy_above_hull_meV_per_atom": 36, "magnetic_order": "none"}, "notes_on_the_results": {"notes": ["Every transition is moved up by 1.09 eV, which makes the least direct gap 4.48 eV, as in HSE06. The band gap in HSE06 is 4.27 eV, and without phonons nothing is absorbed between the two.", "The transition across r²SCAN's least direct gap, at Γ, is forbidden or nearly so: its Kane energy 2|p|²/m is under 0.01 eV. The first transition at that point whose mean Kane energy is 1 eV or more lies 0.24 eV higher.", "Some polarisation reaches 1 per μm at 4.74 eV, and at 5.03 eV all of them do, a spread of 0.29 eV. By axis, it is first reached at 4.74 eV across c and 5.03 eV along c.", "Up to 11 eV, the mean ε₂, smoothed by 0.1 eV, has peaks of 5.2 at 8.1 eV and 5.3 at 10.0 eV.", "The onsets share the error of HSE06's gap. In our tests on crystals other than halides to which it gave 4 to 6 eV, HSE06 missed 14 measured band gaps by 0.4 eV on average, nearly always too narrow, and 28 edges of absorption by as much, either way."]}, "run_times": {"this_property": ["HSE06 single point with band energies (15 atoms, 36 k-points, bands at 2 k-points): 16 s on 16 vCPUs (AMD EPYC).", "r²SCAN single point with independent-particle optics (15 atoms, 100 k-points, 130 bands, k·p interpolation between the k-points): 51 s on 4 vCPUs (AMD EPYC).", "r²SCAN single point with independent-particle optics (15 atoms, 100 k-points, 1 k-point for the optics, 43 empty bands): 13 s on 4 vCPUs (AMD EPYC).", "Together these used 8.5 vCPU-minutes."]}}